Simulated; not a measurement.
{"material": "amorphous SiO₂/largely crystalline HfO₂ with an oxide layer of Po", "family": "dipole layers between amorphous silica and largely crystalline hafnia", "design": {"dopant": "Po", "codopant": null, "share": 50}, "added_cations_1e14_per_cm2": {"Po": 7.26}, "method": "Learned potentials made this structure. NEP89 quenched the two films, and PET-MAD relaxed them, and then, with every mass set to 25 u, melted the middle of the stack at 5000 K, held it at 3200 K for 4.5 ps, cooled it to 1400 K in 9 ps and then to 100 K, and relaxed it. r²SCAN at 500 eV (PAW, Γ point, dipole correction) then relaxed it for up to 12 steps, towards 0.12 eV/Å. Atoms tagged 0 stayed where the potentials put them, and those tagged 2 moved as one body. The undoped stacks' and crystalline oxides' values were calculated beforehand in the DFT code, with the same PAW files. A threshold shift is the vacuum step of a blank, which is the same stack with a layer of HfO₂, less this stack's.", "check_against_measurements": "This method missed its check: for six elements, differences between mean shifts were 0.32 V off, where 0.25 was allowed and predicting no change gives 0.44. That supports a large change's direction, and not its size. The other quantities are unchecked. No measured shift was compared for Po.", "limits": "There is no silicon channel, gate metal or fixed charge, and the layer was put at the interface by hand. The potentials have no explicit long-range electrostatics. PET-MAD's energies favour large dipoles more than r²SCAN's do, so it probably exaggerates differences between layers. The slab's free faces can set its gap. The melt's height is fixed by an assumed volume for each oxide, which the added thickness mostly repeats.", "note": "This is one small glass. Its step scatters from glass to glass by 0.6 to 1.2 V, depending on the layer, so only the mean of many is a prediction. A state's shares are as the DFT code divides it among the atoms, and another division would give other shares.", "zero_of_the_shifts": "The blank only adds HfO₂ to HfO₂, which should shift nothing, yet its vacuum step lies 0.26 ± 0.05 V from that of the stack with no layer, for an unknown cause. So the zero of these shifts is unsure by about that much, and those from the blank were mostly more negative than the measured ones.", "threshold_shift_of_all_cells_V": {"mean": -0.785, "standard_error": 0.059, "cells": 126, "mean_from_the_stack_with_no_layer": -0.517}, "r2SCAN": {"vacuum_step_hafnia_less_silica_eV": -0.919, "slab_gap_eV": 3.093, "highest_filled_state_shares": {"O": 0.95, "Si": 0.0, "Hf": 0.04, "Po": 0.0}, "lowest_empty_state_shares": {"O": 0.5, "Si": 0.01, "Hf": 0.05, "Po": 0.44}, "threshold_shift_V": -0.674, "largest_force_left_eV_per_angstrom": 0.146, "dopants": {"Po": {"effective_coordination_number": 4.68, "oxygen_bond_angstrom": 2.152, "share_of_its_oxygens_on_Si": 0.3, "share_of_its_oxygens_on_Hf": 0.63}}, "Si_O_Si_bridges": 43, "oxygens_on_one_Si": 11, "O_O_bonds": 0}, "structure_from_the_learned_potentials": {"cell_angstrom": [10.5, 10.5, 30.0], "elements": "O O O Si O O Si O O Si Si Si O O Si Si O Si O Si O Si Si Si O O Si O Si O O O Si Si O O Si O O Si O O Si O O O O O O O O O O Si O Si Si O O Si O O O O O O O O Si O O O O O O O Hf Hf Hf Hf Hf Hf O Hf O Hf O O O O Hf O Hf O O O Hf O O Hf O O O O O O Hf Hf O O O O Hf Hf O O O O O O O O O O Hf O O O O O Hf Hf Hf Hf O Hf O Hf O O O O O Hf O Po Po Po O Po O O O O O O O O Po Po O Po O O O Po O O", "tags": "100100001000001110111101111100100010100001000010111100110001100001110101211222212111111212221122221122111111212121212111212221212211222212121221111111111111111111111111", "positions_angstrom": [[1.427, 9.802, 12.872], [1.394, 6.51, 7.716], [8.62, 4.161, 5.459], [0.447, 6.543, 11.342], [8.257, 10.079, 8.998], [5.277, 7.773, 5.93], [3.845, 8.242, 6.498], [9.301, 0.424, 6.897], [5.051, 8.286, 10.521], [4.896, 7.31, 9.209], [1.675, 0.043, 9.084], [8.517, 4.153, 8.587], [9.757, 8.275, 7.63], [2.667, 0.768, 8.047], [8.422, 10.281, 10.583], [7.003, 2.244, 11.615], [5.395, 2.716, 12.223], [6.628, 7.547, 6.784], [4.268, 5.962, 9.905], [1.772, 0.711, 12.061], [3.934, 2.105, 10.085], [5.816, 8.98, 11.79], [4.367, 3.67, 6.501], [4.418, 3.74, 15.858], [9.852, 9.652, 11.08], [10.095, 5.206, 11.754], [8.474, 4.923, 11.537], [0.088, 7.606, 12.526], [2.022, 5.938, 6.333], [6.277, 7.185, 8.351], [7.22, 9.455, 11.235], [3.202, 4.806, 6.367], [3.911, 0.792, 7.037], [8.727, 9.536, 7.548], [6.441, 2.513, 9.992], [3.847, 7.892, 8.102], [10.376, 9.209, 12.557], [3.892, 2.138, 6.079], [4.679, 3.568, 8.091], [0.535, 7.675, 8.437], [0.061, 2.708, 6.627], [7.935, 3.528, 12.133], [7.195, 4.681, 6.129], [7.486, 8.92, 6.716], [1.434, 8.998, 8.68], [0.747, 5.16, 5.617], [8.707, 2.239, 15.997], [3.81, 9.864, 6.256], [0.06, 7.058, 9.871], [8.28, 1.292, 11.067], [7.623, 6.11, 12.219], [3.02, 1.645, 12.54], [7.202, 4.192, 7.667], [10.064, 4.243, 6.278], [4.394, 6.211, 12.595], [3.53, 5.659, 11.325], [5.148, 2.332, 9.019], [7.341, 6.294, 6.068], [0.371, 0.977, 8.883], [3.905, 2.641, 11.59], [2.143, 0.153, 10.601], [2.702, 7.331, 5.744], [9.688, 4.899, 7.73], [8.979, 2.593, 8.703], [5.714, 4.137, 5.651], [2.061, 6.356, 11.428], [3.211, 4.101, 11.558], [8.254, 4.936, 9.945], [9.943, 1.676, 7.752], [7.347, 8.114, 15.97], [5.21, 1.019, 8.033], [3.388, 4.128, 14.626], [9.859, 0.918, 24.541], [7.078, 1.278, 13.113], [9.801, 4.448, 20.917], [1.109, 3.311, 22.525], [2.862, 4.728, 23.007], [1.109, 2.066, 24.113], [8.115, 7.31, 24.116], [8.056, 4.244, 19.958], [6.361, 4.729, 23.006], [8.162, 8.644, 20.338], [9.393, 9.809, 13.675], [0.978, 10.388, 19.714], [4.718, 9.656, 18.121], [7.787, 6.808, 17.591], [4.374, 7.383, 20.034], [8.121, 8.56, 22.534], [4.736, 7.321, 15.148], [1.111, 5.839, 22.726], [9.862, 9.974, 23.019], [1.113, 8.56, 22.533], [1.07, 3.738, 20.249], [1.95, 3.319, 18.489], [9.865, 8.607, 24.496], [2.861, 8.609, 24.489], [8.11, 2.063, 24.111], [2.859, 3.361, 24.482], [7.901, 9.006, 18.323], [4.836, 5.678, 18.695], [9.86, 3.359, 24.487], [4.61, 0.59, 22.723], [1.919, 7.42, 15.553], [5.829, 7.204, 17.754], [6.446, 9.631, 20.819], [9.774, 7.733, 16.99], [5.399, 2.756, 20.585], [1.1, 6.828, 17.422], [4.612, 5.843, 22.718], [4.39, 1.161, 19.875], [6.358, 3.36, 24.477], [6.417, 0.012, 15.632], [2.859, 9.977, 23.015], [3.346, 1.96, 18.285], [2.866, 6.166, 24.535], [0.689, 5.791, 19.201], [8.113, 0.587, 22.727], [4.571, 3.621, 19.053], [4.529, 4.994, 16.821], [2.703, 9.812, 20.791], [2.86, 0.92, 24.538], [8.217, 6.754, 19.657], [1.108, 0.588, 22.728], [4.608, 3.316, 22.523], [6.36, 9.978, 23.015], [0.877, 5.065, 16.412], [6.362, 6.166, 24.534], [1.946, 0.592, 18.066], [8.116, 3.311, 22.525], [8.113, 5.84, 22.723], [7.573, 3.78, 16.688], [5.45, 8.855, 16.483], [4.609, 2.066, 24.107], [4.614, 7.313, 24.113], [9.861, 6.164, 24.539], [9.862, 4.726, 23.011], [7.199, 2.453, 19.968], [1.112, 7.311, 24.118], [6.905, 4.938, 18.275], [6.363, 8.608, 24.487], [9.806, 9.66, 20.769], [4.612, 8.565, 22.531], [6.358, 0.92, 24.535], [4.575, 9.437, 20.052], [8.079, 5.475, 15.99], [2.162, 6.963, 20.263], [3.151, 8.254, 14.189], [8.876, 9.58, 16.557], [0.45, 1.591, 12.255], [6.17, 6.227, 13.75], [6.246, 4.718, 20.867], [9.04, 3.561, 18.204], [2.708, 4.788, 20.88], [5.96, 3.376, 15.361], [4.858, 10.08, 12.523], [0.756, 1.768, 20.244], [0.512, 3.061, 14.676], [0.186, 0.65, 15.465], [1.43, 4.804, 14.528], [9.605, 1.514, 13.898], [9.829, 0.362, 18.1], [0.051, 2.072, 17.132], [1.301, 8.384, 18.867], [6.211, 8.094, 13.107], [3.926, 2.303, 16.43], [5.364, 0.988, 14.18], [3.862, 9.754, 15.312], [2.929, 6.372, 18.345]]}, "structure_after_r2SCAN": {"cell_angstrom": [10.5, 10.5, 30.0], "elements": "O O O Si O O Si O O Si Si Si O O Si Si O Si O Si O Si Si Si O O Si O Si O O O Si Si O O Si O O Si O O Si O O O O O O O O O O Si O Si Si O O Si O O O O O O O O Si O O O O O O O Hf Hf Hf Hf Hf Hf O Hf O Hf O O O O Hf O Hf O O O Hf O O Hf O O O O O O Hf Hf O O O O Hf Hf O O O O O O O O O O Hf O O O O O Hf Hf Hf Hf O Hf O Hf O O O O O Hf O Po Po Po O Po O O O O O O O O Po Po O Po O O O Po O O", "tags": "100100001000001110111101111100100010100001000010111100110001100001110101211222212111111212221122221122111111212121212111212221212211222212121221111111111111111111111111", "positions_angstrom": [[1.35, 9.86, 12.877], [1.394, 6.51, 7.716], [8.62, 4.161, 5.459], [0.416, 6.517, 11.298], [8.257, 10.079, 8.998], [5.277, 7.773, 5.93], [3.845, 8.242, 6.498], [9.301, 0.424, 6.897], [5.047, 8.35, 10.455], [4.896, 7.31, 9.209], [1.675, 0.043, 9.084], [8.517, 4.153, 8.587], [9.757, 8.275, 7.63], [2.667, 0.768, 8.047], [8.431, 10.19, 10.578], [6.979, 2.239, 11.608], [5.383, 2.672, 12.218], [6.628, 7.547, 6.784], [4.286, 5.974, 9.926], [1.708, 0.75, 12.023], [3.935, 2.072, 10.071], [5.856, 9.001, 11.703], [4.367, 3.67, 6.501], [4.224, 3.608, 15.639], [9.924, 9.654, 10.99], [10.048, 5.205, 11.754], [8.409, 4.965, 11.545], [0.123, 7.596, 12.488], [2.022, 5.938, 6.333], [6.277, 7.185, 8.351], [7.378, 9.17, 11.244], [3.202, 4.806, 6.367], [3.911, 0.792, 7.037], [8.727, 9.536, 7.548], [6.436, 2.538, 9.988], [3.847, 7.892, 8.102], [10.362, 9.189, 12.484], [3.892, 2.138, 6.079], [4.679, 3.568, 8.091], [0.535, 7.675, 8.437], [0.061, 2.708, 6.627], [7.94, 3.516, 12.092], [7.195, 4.681, 6.129], [7.486, 8.92, 6.716], [1.434, 8.998, 8.68], [0.747, 5.16, 5.617], [8.453, 2.151, 15.686], [3.81, 9.864, 6.256], [0.012, 7.045, 9.844], [8.176, 1.179, 11.08], [7.613, 6.13, 12.314], [2.997, 1.629, 12.524], [7.202, 4.192, 7.667], [10.064, 4.243, 6.278], [4.261, 6.207, 12.639], [3.518, 5.647, 11.333], [5.148, 2.332, 9.019], [7.341, 6.294, 6.068], [0.371, 0.977, 8.883], [3.898, 2.616, 11.57], [2.146, 0.131, 10.603], [2.702, 7.331, 5.744], [9.688, 4.899, 7.73], [8.979, 2.593, 8.703], [5.714, 4.137, 5.651], [2.008, 6.282, 11.361], [3.206, 4.07, 11.504], [8.226, 4.957, 9.941], [9.943, 1.676, 7.752], [7.021, 7.648, 15.47], [5.21, 1.019, 8.033], [3.235, 4.002, 14.395], [9.323, 0.897, 24.158], [7.119, 1.361, 13.179], [9.303, 4.409, 20.553], [0.574, 3.29, 22.142], [2.326, 4.707, 22.624], [0.573, 2.045, 23.73], [7.579, 7.289, 23.734], [7.55, 3.823, 19.796], [5.825, 4.708, 22.623], [7.652, 8.768, 19.897], [9.23, 9.72, 13.487], [0.516, 10.204, 19.419], [4.226, 9.463, 17.839], [7.528, 6.643, 17.376], [3.935, 7.231, 19.771], [7.585, 8.539, 22.151], [4.452, 7.197, 15.146], [0.575, 5.818, 22.343], [9.326, 9.953, 22.636], [0.577, 8.539, 22.15], [0.535, 3.723, 19.789], [1.504, 3.18, 18.033], [9.329, 8.586, 24.113], [2.325, 8.588, 24.106], [7.575, 2.042, 23.728], [2.323, 3.34, 24.099], [7.221, 8.908, 17.726], [4.518, 5.531, 18.508], [9.324, 3.338, 24.104], [4.074, 0.569, 22.34], [1.686, 7.664, 15.352], [5.548, 7.009, 17.574], [5.908, 9.632, 20.446], [9.422, 7.583, 16.764], [4.799, 2.534, 20.329], [0.845, 6.808, 16.992], [4.077, 5.822, 22.335], [3.828, 0.992, 19.538], [5.822, 3.339, 24.094], [6.38, -0.149, 15.515], [2.323, 9.956, 22.633], [2.951, 1.838, 17.918], [2.33, 6.145, 24.152], [0.277, 5.648, 18.78], [7.577, 0.566, 22.344], [4.064, 3.434, 18.778], [4.281, 4.817, 16.646], [2.199, 9.729, 20.473], [2.324, 0.899, 24.155], [7.895, 6.934, 19.367], [0.572, 0.567, 22.345], [4.072, 3.295, 22.14], [5.824, 9.956, 22.632], [0.693, 5.094, 15.937], [5.826, 6.145, 24.151], [1.489, 0.473, 17.745], [7.58, 3.29, 22.142], [7.577, 5.818, 22.34], [7.343, 3.584, 16.493], [5.292, 8.742, 16.379], [4.073, 2.045, 23.724], [4.078, 7.292, 23.73], [9.325, 6.143, 24.156], [9.326, 4.705, 22.628], [6.604, 2.102, 19.792], [0.576, 7.29, 23.735], [6.658, 4.767, 18.108], [5.827, 8.587, 24.104], [9.311, 9.676, 20.439], [4.076, 8.544, 22.148], [5.822, 0.899, 24.153], [4.064, 9.267, 19.774], [7.958, 5.247, 15.846], [1.714, 6.796, 19.879], [3.076, 8.136, 13.991], [8.618, 9.441, 16.149], [0.403, 1.645, 12.156], [6.194, 6.375, 13.921], [5.71, 4.557, 20.47], [8.66, 3.207, 18.114], [2.195, 4.68, 20.489], [5.766, 3.286, 15.17], [5.08, 10.325, 12.226], [0.104, 1.708, 19.612], [0.548, 2.718, 14.711], [-0.186, 0.387, 15.407], [1.274, 4.455, 14.179], [9.459, 1.432, 13.802], [9.348, -0.006, 17.84], [-0.267, 1.819, 17.148], [0.902, 8.305, 18.548], [5.876, 8.171, 13.103], [3.748, 2.133, 16.148], [5.332, 0.897, 14.067], [3.893, 9.7, 14.962], [2.581, 6.246, 18.022]]}, "run_times": ["melt and quench of 2 cells with the learned potential PET-MAD, 64 runs (168 atoms): 2,073 to 5,626 s each on 4 vCPUs (AMD EPYC, Intel Xeon).", "r²SCAN relaxation, 128 runs (168 atoms): 518 to 2,267 s each on 16 vCPUs (AMD EPYC, Intel Xeon).", "HSE06 single point, 4 runs (168 atoms): 678 to 897 s each on 16 vCPUs (AMD EPYC)."]}